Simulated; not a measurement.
{"formula": "Ag2InAlO4", "space_group": "P-3m1", "property": "point defect", "of": {"defect": "Ag on In's site"}, "method": {"name": "HSE06 supercell at one k-point, with the atoms held where r²SCAN left them after a search in PBEsol, and corrected for its size", "program": "VASP 6.6.1, with our DFT code for the band gap and the permittivities, and pydefect 0.10.1 for the correction"}, "notes": ["Charges from +2 to −4 were calculated, in a supercell of 96 atoms whose images lie 10.6 Å apart. There, at one mean-value k-point, away from Γ, VASP relaxed 22 defect structures with PBEsol, and then, with r²SCAN, the best at each charge that the defect held. A relaxation stops, often at its first step in the second functional, once it is predicted to gain under 4 meV more in the first or 8 meV in the second, and that gain is counted. One that runs out of steps may have up to 50 meV left. The size correction (after Kumagai and Oba) uses a static permittivity of 7.8 to 10.8 by axis.", "VASP then ran HSE06 on five of the defect's structures and on the perfect cell, with the atoms held. Those are the states that were stable in r²SCAN or might become so, with any other spin that lay lowest in PBEsol but that neither of the two could hold, and the hybrid hasn't tested any other charge. The valence-band top is the perfect cell's highest level, moved by r²SCAN's step from its k-point to the true top, and the gap of 2.0 eV is HSE06's by our DFT code.", "Where Ag has a partly filled d or f shell, its levels are less sure, since its structures and spins come from semilocal functionals, and a hybrid too can misplace such a shell.", "Each charge's spin was chosen at a k-point that splits degenerate levels, and in PBEsol unless another came close there, so a higher one may be the true one. Only the nearest neighbours are listed, so longer bonds may be left out.", "The remaining notes are on the crystal's structure and ground state.", "r²SCAN puts Cu's and Ag's filled d levels too high, so such a compound's gap is typically 0.8 to 1.5 eV too narrow, and can close."], "values": {"host_band_gap_eV": 2.04, "stable_charges": [1, 0, -1], "transition_levels": [{"charges": "+1/0", "above_valence_band_eV": 0.17, "below_conduction_band_eV": 1.88}, {"charges": "0/-1", "above_valence_band_eV": 1.29, "below_conduction_band_eV": 0.76}]}, "structure": {"cell": {"a": 3.071, "c": 12.557}, "sites": [["Ag", "2d", "1/3", "2/3", 0.2604], ["In", "1a", 0, 0, 0], ["Al", "1b", 0, 0, 0.5], ["O", "2d", "1/3", "2/3", 0.094], ["O", "2d", "1/3", "2/3", 0.4279]], "relaxed_in": "r²SCAN", "starting_structure": "a calculated one from the Open Quantum Materials Database"}, "ground_state": {"method": "r²SCAN", "program": "our DFT code", "energy_above_hull_meV_per_atom": 96, "magnetic_order": "none"}, "notes_on_the_results": {"notes": ["As the Fermi level rises through the gap, the defect's charge goes from +1 to 0, then −1. (+1/0) lies 0.17 eV above the valence-band top and 1.88 eV below the conduction-band bottom. (0/−1) lies 1.29 eV above the valence-band top and 0.76 eV below the conduction-band bottom.", "Counting from the valence-band top, the study from r²SCAN's energies, in the same gap, has (+2/+1) at 0.40 eV; (+1/0) at 0.73 eV; (0/−1) at 1.59 eV.", "At a charge of −1, with one unpaired electron and 46% of the atoms' spin on one Ag, it has 6 O at 2.17 to 2.37 Å, where In had 6 O at 2.13 Å. At a charge of 0, with two unpaired electrons and 36% of the atoms' spin on one Ag, it has 6 O at 2.16 Å, where In had 6 O at 2.13 Å. At a charge of +1, with one unpaired electron and 67% of the atoms' spin on one Ag and two O, it has 6 O at 2.07 to 2.19 Å, where In had 6 O at 2.13 Å."], "on_the_method": {"known_error": "This sort of defect wasn't checked systematically, but donors' levels deeper than 0.1 eV were 0.3 eV from measured ones on average, and anion vacancies' 0.5 eV."}}, "run_times": {"this_property": ["Our DFT code, r²SCAN single point (8 atoms, 144 k-points): 8 s on 4 vCPUs (Intel Xeon).", "Our DFT code, HSE06 single point with band energies (8 atoms, 225 k-points, bands at 2 k-points): 27 s on 16 vCPUs (AMD EPYC).", "Our DFT code, r²SCAN single point with band energies (8 atoms, 225 k-points, bands at 4 k-points): 9 s on 4 vCPUs (Intel Xeon).", "Our DFT code, r²SCAN DFPT Γ-point phonons, permittivity and Born charges with their ground state (8 atoms, 225 k-points, further k-points of its own for the field's response): 31 s on 16 vCPUs (AMD EPYC).", "pydefect, finite-size charge corrections, 25 runs: 2 to 4 s each on 4 vCPUs, summing to 66 s.", "Its runs, timed or not, include those on the perfect crystal, and the semilocal search for the defect's structures."]}}